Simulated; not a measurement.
{"formula": "KHg2UCl6", "space_group": "Fm-3m", "property": "effective masses", "method": {"name": "r²SCAN+U without spin–orbit coupling or phonons, as the bare bands' conductivity masses, averaged over each edge's carriers at 300 K", "program": "The DFT code and BoltzTraP2 26.3.1"}, "notes": ["The distance to the next band is the least at one k-point, among the states within 0.1 eV of the edge.", "A density-of-states mass is that of one band with both spins which would hold as many carriers.", "The moments are held in their order, which a real crystal may have lost at 300 K. Another order, even of nearly the same energy, can halve or double a heavy mass.", "These masses can depend strongly on the U, and with the same U two codes differed by a quarter in one of our tests. Real carriers in such a crystal may hop as small polarons, which are left out.", "In reality an actinide's 5f bands are much changed by spin–orbit coupling and by correlation, which are left out, so the figures for any edge that is made of them are only a rough guide.", "The remaining notes are on the crystal's structure and ground state.", "The ground state's moments on uranium are the spins alone, without the orbital moments that spin–orbit coupling brings. The real moments on uranium, and their order, may be quite different, or they may vanish.", "In our tests on UO₂, CeO₂ and CeF₃, the gap in r²SCAN+U was about 1 to 3 eV too narrow (against the measured gaps in Chen and Kaltsoyannis, J. Phys. Chem. C 126, 11426, 2022; Lukens et al., Chemical Science, 2023; and Itoh et al., Journal of Luminescence, 2009).", "With spin–orbit coupling a gap in r²SCAN+U is usually too narrow, so it needn't be nearer the real one than the gap without.", "r²SCAN+U can choose the wrong magnetic order, or give one to a crystal that really has none."], "caution": "Some of these results are doubtful; see the notes after them.", "structure": {"cell": {"a": 11.339}, "sites": [["K", "4a", 0, 0, 0], ["Hg", "8c", 0.25, 0.25, 0.25], ["U", "4b", 0.5, 0.5, 0.5], ["Cl", "24e", 0.2767, 0, 0]], "relaxed_in": "r²SCAN+U (U = 1 eV on uranium)", "starting_structure": "a calculated one from the Alexandria database"}, "values": {"electron_mass_mₑ": 19, "electron_density_of_states_mass_mₑ": 11, "effective_density_of_conduction_states_at_300_K_per_cm3": 9.3e+20, "conduction_bottom_at": "L", "distance_to_the_next_conduction_band_of_its_spin_eV": 0.0, "distance_to_the_conduction_bottom_of_the_other_spin_eV": 0.48, "hole_mass_mₑ": 4.3, "hole_density_of_states_mass_mₑ": 11, "effective_density_of_valence_states_at_300_K_per_cm3": 9.3e+20, "valence_top_at": "X", "distance_to_the_next_valence_band_of_its_spin_eV": 0.0, "distance_to_the_valence_top_of_the_other_spin_eV": 0.01}, "ground_state": {"method": "r²SCAN+U", "program": "dft", "energy_above_hull_meV_per_atom": 142, "magnetic_order": "ferromagnetic", "kind_of_order_is_decided_in_this_method": false}, "notes_on_the_results": {"notes": ["The remaining notes are on the crystal's structure and ground state.", "The magnetic order is undecided, since the lowest states are too close to rank with confidence. The spins lie 8.0 Å or more apart and hardly couple, so they would be paramagnetic at all but the lowest temperatures."], "on_the_method": {"known_error": "We have no test on magnets or on bands as narrow as its electrons' and holes', whose masses depend strongly on the functional and the U, and whose real carriers often hop as small polarons."}}, "run_times": {"this_property": ["r²SCAN+U single point with band energies (10 atoms, 128 k-points, bands at 10 k-points, spin-polarised): 29 s on 4 vCPUs (Intel Xeon).", "r²SCAN+U single point with band energies, 4 runs (10 atoms, 128 k-points, spin-polarised): from 16 s (bands at 108 k-points) to 1.9 min (bands at 320 k-points) on 16 vCPUs, summing to 4.2 min.", "BoltzTraP2, band interpolation and Boltzmann transport (10 atoms, 13 bands, 155 irreducible k-points): 9 s on 4 vCPUs (AMD EPYC).", "Together these used 70 vCPU-minutes."]}}